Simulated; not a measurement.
{"formula": "C3H5N5O3Zn", "space_group": "Cc", "property": "Bader charges", "method": {"name": "r²SCAN+rVV10, with Bader's analysis of the density", "program": "our DFT code", "known_error": "In our tests on over 100 crystals, our DFT code's and VASP's mean charges of an element differed by 0.01 e in the median, and by about 0.3 e at most, in perchlorates, where our DFT code's match a calculation with all the electrons."}, "notes": ["Sites are numbered by element in the order of the structure's list, and are given only where an element's atoms differ by 0.05 e or more.", "A Bader charge is not an oxidation state: in a salt it's usually smaller, and in an alloy it also counts how the atoms share the space.", "Our own script averages the atoms' charges, and gives any maximum of the density on a bond between two like atoms of a non-metal or metalloid to those atoms.", "The remaining notes are on the crystal's structure and ground state.", "The gap in r²SCAN+rVV10 is typically 20 to 30% too narrow, by our tests."], "structure": {"cell": {"a": 9.452, "b": 9.374, "c": 7.844, "beta": 113.2}, "sites": [["Zn", "4a", 0.0001, 0.0876, -0.0004], ["C", "4a", 0.0308, 0.3573, 0.8279], ["C", "4a", 0.2758, 0.2197, 0.2597], ["C", "4a", 0.3125, 0.0143, 0.6742], ["O", "4a", 0.1713, 0.3396, 0.89], ["O", "4a", 0.1874, 0.3143, 0.2716], ["O", "4a", 0.2642, 0.1327, 0.6071], ["N", "4a", 0.2169, 0.0934, 0.175], ["N", "4a", 0.3651, 0.4183, 0.6506], ["N", "4a", 0.4309, 0.2451, 0.3338], ["N", "4a", 0.4461, 0.4035, 0.8494], ["N", "4a", 0.4678, 0.0137, 0.2503], ["H", "4a", 0.0417, 0.4348, 0.2476], ["H", "4a", 0.0444, 0.1535, 0.3749], ["H", "4a", 0.2961, 0.3303, 0.6046], ["H", "4a", 0.2962, 0.4936, 0.125], ["H", "4a", 0.3753, 0.347, 0.8951]], "relaxed_in": "r²SCAN+rVV10", "starting_structure": "a measured one from the Crystallography Open Database"}, "values": {"mean_charges_e": {"Zn": 1.24, "C": 1.96, "O": -1.28, "N": -1.13, "H": 0.48}, "charges_of_unlike_sites_e": {"N1": -1.35, "N2": -0.82, "N3": -1.34, "N4": -0.82, "N5": -1.35, "H1": 0.54, "H2": 0.46, "H3": 0.48, "H4": 0.45, "H5": 0.47}, "mean_basin_volumes_Å3": {"Zn": 11.6, "C": 4.2, "O": 16.5, "N": 13.5, "H": 2.8}}, "ground_state": {"method": "r²SCAN+rVV10", "program": "our DFT code", "energy_above_hull_meV_per_atom": 60, "magnetic_order": "none"}, "notes_on_the_results": {"notes": ["The basins leave out 3% of the cell, where the density is under 0.001 electrons per bohr³."]}, "run_times": {"this_property": ["Our DFT code, r²SCAN+rVV10 single point with Bader charges (34 atoms, 128 k-points): 24 s on 16 vCPUs (AMD EPYC)."]}}